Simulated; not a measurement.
{"formula": "Cd3As2", "space_group": "I4_1/acd", "property": "relaxed structure and ground state", "method": {"name": "r²SCAN+rVV10", "program": "dft", "in_general": "The crystal is relaxed with density functional theory in a plane-wave PAW code, using r²SCAN+rVV10, with spin. That is r²SCAN, a meta-GGA functional, with the nonlocal rVV10 term for dispersion forces. DFT starts from a learned potential's guess (PET-MAD or PET-OMat) where that lies near the starting structure, and from the starting structure too where the guess goes far. A few collinear magnetic orders are tried wherever a moment survives, and the relaxation keeps the starting symmetry unless such an order lowers it. All this is at 0 K, for perfectly ordered crystals, without zero-point energy, spin–orbit coupling or a Hubbard U."}, "values": {"volume_Å3_per_atom": 25.5, "density_g_per_cm3": 6.34, "formation_energy_eV_per_atom": -0.152, "cohesive_energy_eV_per_atom": 2.17, "band_gap_eV": 0.0, "magnetic_order": "none"}, "structure": {"origin_choice": 2, "cell": {"a": 12.651, "c": 25.489}, "sites": [["Cd", "32g", 0.1075, 0.1381, 0.3226], ["Cd", "32g", 0.1185, 0.1062, 0.0627], ["Cd", "32g", 0.1197, 0.1106, 0.6978], ["As", "16d", 0, 0.25, 0.2508], ["As", "16e", 0.2387, 0, 0.25], ["As", "32g", 0.0084, 0.0043, 0.627]], "relaxed_in": "r²SCAN+rVV10", "starting_structure": "a measured one from the Crystallography Open Database", "before_relaxation": {"space_group": "I4_1/acd", "origin_choice": 2, "cell": {"a": 12.633, "c": 25.427}, "sites": [["Cd", "32g", 0.1078, 0.1383, 0.3225], ["Cd", "32g", 0.1188, 0.1061, 0.0625], ["Cd", "32g", 0.1196, 0.1105, 0.6975], ["As", "16d", 0, 0.25, 0.2507], ["As", "16e", 0.2392, 0, 0.25], ["As", "32g", 0.0079, 0.004, 0.6268]]}}, "measured": ["Measured at 100 K: a = 12.633 Å and c = 25.427 Å (Ali et al., Inorganic Chemistry, 2014; COD 4337945). The relaxed volume is 0.5% larger. In the measured cell, the relaxed fractional coordinates put every atom within 0.01 Å of its measured place."], "notes_on_the_results": {"notes": ["Relaxed Cd₃As₂: space group I4_1/acd, 80 atoms in the primitive cell, 25.50 Å³ per atom, 6.34 g/cm³", "Neighbours: Cd1 has 4 As (2 at 2.66, 1 at 2.68 and 1 at 3.04 Å) [CdAs₄ tetrahedron, uneven bonds, angles 99 to 118°]. Cd2 has 4 As at 2.60 to 2.94 Å and 5 Cd at 3.21 to 3.48 Å [CdAs₄ tetrahedron, uneven bonds, angles 100 to 123°]. Cd3 has 4 As at 2.63 to 2.99 Å and 2 Cd at 3.29 and 3.35 Å [CdAs₄ tetrahedron, uneven bonds, angles 98 to 118°]. As1 has 6 Cd (2 at 2.68, 2 at 2.69 and 2 at 2.86 Å). As2 has 6 Cd (2 at 2.60, 2 at 2.63 and 2 at 3.04 Å). As3 has 6 Cd at 2.63 to 2.99 Å.", "Formation energy: −0.152 eV per atom, from hcp Cd (space group P6_3/mmc) and grey As (space group R-3m).", "Magnetism: no moments. No lower state came from starting with parallel spins.", "Band gap (r²SCAN+rVV10): none, or under 0.05 eV, as the valence and conduction bands touch or nearly do. They are at most 0.01 eV apart, and the search goes no further. The density of states at the Fermi level, averaged over about 0.1 eV, is under 0.02 per eV per atom."]}, "run_times": {"this_calculation": ["The learned potential PET-MAD, first guess at the structure, which DFT may not use (80 atoms): 16 s on 4 vCPUs (AMD EPYC).", "r²SCAN+rVV10 single point, 5 runs (80 atoms): from 38 s (16 k-points, light settings) to 2.0 min (75 k-points) on 16 vCPUs, summing to 6.3 min.", "r²SCAN+rVV10 relaxation (80 atoms, 3×3×3 k-mesh, 4 steps): 4.6 min on 16 vCPUs (Intel Xeon).", "r²SCAN+rVV10 single point with band energies, 2 runs (80 atoms, 32 k-points): 61 s (bands at 3 k-points) and 3.5 min (bands at 40 k-points) on 16 vCPUs (AMD EPYC).", "Together these used 4.1 vCPU-hours."]}}